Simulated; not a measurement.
{"formula": "CaTi2O5", "space_group": "Pmmn", "property": "electric field gradients and quadrupole couplings", "method": {"name": "r²SCAN", "program": "dft", "known_error": "In our tests on 74 crystals, 83 quadrupole couplings of various elements lay typically 10% from the measured ones, and within 25% four times in five, though small ones can be far off."}, "notes": ["The gradients are for atoms at rest. Vzz is the tensor's principal value of largest size. A coupling is the size of eQVzz/h, for the isotope's tabulated quadrupole moment Q (Stone, IAEA, INDC(NDS)-0833, 2021). A site's number counts its element's sites in the structure's order.", "The remaining notes are on the crystal's structure and ground state.", "In a wide-gap oxide of Ti, V, Nb, Ta, Mo or W, the gap in r²SCAN is typically 0 to 15% below the measured edge of absorption, by our tests."], "caution": "Some of these results are doubtful; see the notes after them.", "structure": {"origin_choice": 2, "cell": {"a": 3.607, "b": 11.599, "c": 4.902}, "sites": [["Ca", "2a", 0.25, 0.25, 0.1376], ["Ti", "4e", 0.25, 0.5982, 0.394], ["O", "2b", 0.25, 0.75, 0.54], ["O", "4e", 0.25, 0.0757, 0.4676], ["O", "4e", 0.25, 0.6271, 0.0525]], "relaxed_in": "r²SCAN", "starting_structure": "a calculated one from the Materials Project"}, "values": {"sites": {"Ca": {"Vzz_1e21_V_per_m2": -3.37, "asymmetry": 0.36, "isotope": "43Ca", "quadrupole_coupling_size_MHz": 3.33, "highest_NQR_line_MHz": 0.704}, "Ti": {"Vzz_1e21_V_per_m2": -1.78, "asymmetry": 0.67, "Vzz_axis": "at 42° to its shortest bond (to O)", "isotope": "49Ti", "quadrupole_coupling_size_MHz": 10.6, "highest_NQR_line_MHz": 2.17}, "O1": {"Vzz_1e21_V_per_m2": -2.19, "asymmetry": 0.9, "isotope": "17O", "quadrupole_coupling_size_MHz": 1.35, "highest_NQR_line_MHz": 0.364}, "O2": {"Vzz_1e21_V_per_m2": 1.41, "asymmetry": 0.91, "isotope": "17O", "quadrupole_coupling_size_MHz": 0.874, "highest_NQR_line_MHz": 0.235}, "O3": {"Vzz_1e21_V_per_m2": 1.28, "asymmetry": 0.23, "isotope": "17O", "quadrupole_coupling_size_MHz": 0.794, "highest_NQR_line_MHz": 0.236}}}, "ground_state": {"method": "r²SCAN", "program": "dft", "energy_above_hull_meV_per_atom": 24, "magnetic_order": "none"}, "notes_on_the_results": {"notes": ["Where the asymmetry is near 1, Vzz's sign and axis say little.", "The remaining notes are on the crystal's structure and ground state.", "The crystal lies 24 meV per atom above another structure of this formula, one built by analogy with a form of CaGe₂O₅, in space group Pbam."]}, "run_times": {"this_property": ["r²SCAN single point with electric field gradients (16 atoms, 210 k-points): 14 s on 4 vCPUs (AMD EPYC)."]}}